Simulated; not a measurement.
{"material": "amorphous SiO₂/largely crystalline HfO₂ with an oxide layer of 75% P and 25% In", "family": "dipole layers between amorphous silica and largely crystalline hafnia", "design": {"dopant": "P", "codopant": "In", "share": 25}, "added_cations_1e14_per_cm2": {"In": 1.81, "P": 5.44}, "method": "Learned potentials made this structure. NEP89 quenched the two films, and PET-MAD relaxed them, and then, with every mass set to 25 u, melted the middle of the stack at 5000 K, held it at 3200 K for 4.5 ps, cooled it to 1400 K in 9 ps and then to 100 K, and relaxed it. r²SCAN at 500 eV (PAW, Γ point, dipole correction) then relaxed it for up to 12 steps, towards 0.12 eV/Å. Atoms tagged 0 stayed where the potentials put them, and those tagged 2 moved as one body. The undoped stacks' and crystalline oxides' values were calculated beforehand in the DFT code, with the same PAW files. A threshold shift is the vacuum step of a blank, which is the same stack with a layer of HfO₂, less this stack's. In trials with P alone, no chain of bonds joined the silica to the hafnia in 3 of 16 cells. The shift of such a cell is that of two separate faces with the oxide between them, and not of a bonded gate stack.", "check_against_measurements": "This method missed its check: for six elements, differences between mean shifts were 0.32 V off, where 0.25 was allowed and predicting no change gives 0.44. That supports a large change's direction, and not its size. The other quantities are unchecked. No measured shift was compared for In. No measured shift was compared for P.", "limits": "There is no silicon channel, gate metal or fixed charge, and the layer was put at the interface by hand. The potentials have no explicit long-range electrostatics. PET-MAD's energies favour large dipoles more than r²SCAN's do, so it probably exaggerates differences between layers. The slab's free faces can set its gap. The melt's height is fixed by an assumed volume for each oxide, which the added thickness mostly repeats.", "note": "This is one small glass. Its step scatters from glass to glass by 0.6 to 1.2 V, depending on the layer, so only the mean of many is a prediction. A state's shares are as the DFT code divides it among the atoms, and another division would give other shares.", "zero_of_the_shifts": "The blank only adds HfO₂ to HfO₂, which should shift nothing, yet its vacuum step lies 0.26 ± 0.05 V from that of the stack with no layer, for an unknown cause. So the zero of these shifts is unsure by about that much, and those from the blank were mostly more negative than the measured ones.", "threshold_shift_of_all_cells_V": {"mean": -0.354, "standard_error": 0.098, "cells": 124, "mean_from_the_stack_with_no_layer": -0.081}, "r2SCAN": {"vacuum_step_hafnia_less_silica_eV": -1.994, "slab_gap_eV": 4.244, "highest_filled_state_shares": {"O": 0.96, "Si": 0.02, "Hf": 0.02, "P": 0.01, "In": 0.0}, "lowest_empty_state_shares": {"O": 0.51, "Si": 0.0, "Hf": 0.25, "P": 0.02, "In": 0.22}, "threshold_shift_V": 0.317, "largest_force_left_eV_per_angstrom": 0.106, "dopants": {"In": {"effective_coordination_number": 4.6, "oxygen_bond_angstrom": 2.114, "share_of_its_oxygens_on_Si": 0.1, "share_of_its_oxygens_on_Hf": 0.6}, "P": {"effective_coordination_number": 3.97, "oxygen_bond_angstrom": 1.538, "share_of_its_oxygens_on_Si": 0.04, "share_of_its_oxygens_on_Hf": 0.74}}, "Si_O_Si_bridges": 46, "oxygens_on_one_Si": 4, "O_O_bonds": 0}, "structure_from_the_learned_potentials": {"cell_angstrom": [10.5, 10.5, 30.0], "elements": "O O O O Si O O Si Si Si O O Si O O O O Si Si O O O O O Si Si O Si O O O O O Si Si Si O Si Si Si Si O O O O O O Si O O O O O O O O O O Si Si Si O O Si O O Si O O O Si O O O Hf O O Hf O O O Hf O O Hf O Hf Hf O O O O Hf Hf Hf O O O Hf Hf O O O O O O O Hf Hf Hf Hf O O Hf Hf O O O O Hf O O Hf Hf O Hf O Hf O O O Hf O O O O O O Hf O O O O O P In O O O O O P O O O O O O P O O P In O O O P O O P", "tags": "01001011111001110110111010011010100000000111001001101010000100000110111021211212122221222112111221122222221111111222111112112112121212122222121111111111111111111111111111", "positions_angstrom": [[6.782, 2.084, 7.441], [9.472, 8.507, 10.557], [2.41, 1.189, 8.238], [6.141, 0.869, 5.201], [1.261, 6.448, 11.974], [6.708, 7.78, 6.47], [5.376, 7.476, 12.187], [0.003, 2.098, 10.843], [10.203, 5.117, 9.731], [6.584, 8.476, 11.754], [2.819, 3.3, 12.555], [4.824, 8.987, 5.322], [7.979, 6.825, 6.888], [5.068, 2.136, 11.918], [4.621, 6.147, 9.908], [0.872, 5.957, 10.482], [10.348, 5.186, 8.123], [2.431, 0.455, 9.688], [8.455, 7.466, 9.805], [9.706, 1.882, 7.844], [1.436, 1.37, 10.57], [7.964, 8.322, 12.634], [8.823, 5.905, 10.173], [5.014, 4.557, 7.638], [5.253, 0.758, 11.057], [10.426, 5.354, 6.508], [1.465, 5.712, 6.056], [1.975, 4.095, 13.694], [2.056, 9.409, 9.324], [2.702, 5.34, 8.334], [10.29, 3.57, 10.188], [10.083, 3.88, 5.951], [10.359, 2.266, 12.428], [9.359, 0.531, 8.678], [7.016, 2.098, 5.828], [4.957, 0.007, 5.93], [5.346, 5.989, 5.38], [6.513, 0.741, 8.298], [1.21, 9.049, 7.962], [5.143, 7.518, 5.99], [9.977, 2.309, 6.297], [6.974, 7.96, 10.254], [9.891, 10.056, 12.91], [1.053, 5.213, 13.009], [9.336, 6.486, 6.012], [7.905, 10.429, 8.317], [3.801, 0.324, 10.515], [2.366, 6.455, 7.207], [0.948, 1.643, 5.962], [5.996, 10.011, 11.799], [6.134, 1.175, 9.778], [7.331, 5.355, 7.077], [0.264, 7.604, 12.547], [8.602, 1.874, 5.488], [3.942, 3.648, 10.018], [1.222, 7.476, 7.752], [6.362, 3.542, 5.428], [3.753, 7.246, 6.853], [2.174, 0.802, 6.642], [4.404, 6.36, 11.529], [5.979, 4.816, 6.358], [10.334, 9.829, 8.237], [5.356, 10.391, 7.527], [4.13, 4.898, 8.955], [1.809, 9.721, 6.614], [2.865, 6.786, 11.903], [4.17, 3.47, 11.649], [3.577, 0.885, 5.822], [9.424, 1.044, 10.209], [4.793, 4.89, 12.155], [9.548, 8.66, 12.201], [8.545, 7.534, 8.208], [7.647, 5.499, 22.972], [10.37, 1.53, 16.236], [2.395, 6.618, 23.269], [2.71, 1.114, 16.394], [9.414, 9.307, 20.792], [9.397, 1.366, 23.27], [2.459, 9.147, 20.316], [7.645, 8.025, 22.78], [5.978, 6.791, 21.054], [4.145, 4.034, 24.369], [4.137, 2.778, 22.786], [5.896, 7.99, 24.732], [2.395, 1.369, 23.27], [9.178, 8.645, 17.374], [5.898, 6.616, 23.264], [4.145, 9.283, 24.367], [2.398, 5.184, 24.799], [2.397, 3.837, 20.829], [1.133, 3.108, 14.659], [0.642, 8.024, 22.783], [0.791, 9.993, 20.872], [0.745, 2.565, 20.481], [4.353, 3.105, 20.64], [5.899, 5.182, 24.792], [0.644, 2.775, 22.788], [1.237, 3.413, 18.689], [5.841, 0.441, 19.506], [5.897, 1.367, 23.268], [9.396, 2.739, 24.74], [2.393, 7.991, 24.738], [5.896, 10.431, 24.795], [2.397, 10.433, 24.796], [4.145, 0.252, 22.976], [7.645, 2.775, 22.784], [4.22, 4.775, 19.214], [6.082, 5.656, 19.328], [7.937, 2.963, 20.529], [9.965, 0.126, 17.544], [7.682, 8.389, 20.741], [4.673, 7.415, 18.785], [0.144, 5.893, 19.253], [0.646, 9.28, 24.367], [7.646, 9.279, 24.365], [9.397, 10.429, 24.797], [9.373, 4.606, 16.483], [2.06, 1.212, 21.179], [7.312, 1.652, 19.25], [10.34, 1.152, 14.019], [6.121, 4.045, 20.622], [7.647, 0.25, 22.978], [2.239, 5.189, 19.358], [4.694, 8.341, 16.996], [9.395, 7.988, 24.735], [4.051, 8.05, 20.659], [9.928, 4.204, 20.952], [7.648, 4.033, 24.365], [5.677, 1.564, 21.223], [9.395, 5.182, 24.794], [4.434, 1.945, 19.005], [0.647, 4.031, 24.371], [0.366, 0.676, 19.249], [5.895, 2.742, 24.736], [4.902, 10.134, 17.845], [0.647, 0.248, 22.977], [0.648, 5.497, 22.978], [2.395, 2.742, 24.742], [9.398, 6.616, 23.265], [4.137, 8.027, 22.782], [9.462, 1.682, 21.175], [4.145, 5.501, 22.977], [7.543, 2.901, 16.336], [8.111, 5.09, 19.872], [8.263, 3.946, 17.297], [0.662, 3.464, 16.692], [2.997, 4.967, 14.684], [5.81, 9.338, 20.778], [1.54, 0.037, 14.496], [8.942, 3.227, 18.465], [4.356, 3.82, 16.429], [3.537, 5.064, 16.141], [6.715, 8.27, 16.758], [9.276, 6.738, 21.147], [2.283, 5.136, 17.089], [3.303, 9.212, 15.78], [8.303, 1.427, 14.443], [2.703, 6.539, 20.88], [2.179, 10.273, 15.853], [7.611, 7.278, 18.881], [4.307, 6.378, 16.269], [7.492, 1.442, 15.725], [4.543, 1.776, 16.925], [5.994, 1.226, 15.53], [8.05, 0.466, 16.744], [7.479, 9.613, 18.87], [9.549, 5.527, 20.234], [1.116, 9.703, 16.828], [7.054, 4.822, 17.65], [7.758, 8.461, 17.859]]}, "structure_after_r2SCAN": {"cell_angstrom": [10.5, 10.5, 30.0], "elements": "O O O O Si O O Si Si Si O O Si O O O O Si Si O O O O O Si Si O Si O O O O O Si Si Si O Si Si Si Si O O O O O O Si O O O O O O O O O O Si Si Si O O Si O O Si O O O Si O O O Hf O O Hf O O O Hf O O Hf O Hf Hf O O O O Hf Hf Hf O O O Hf Hf O O O O O O O Hf Hf Hf Hf O O Hf Hf O O O O Hf O O Hf Hf O Hf O Hf O O O Hf O O O O O O Hf O O O O O P In O O O O O P O O O O O O P O O P In O O O P O O P", "tags": "01001011111001110110111010011010100000000111001001101010000100000110111021211212122221222112111221122222221111111222111112112112121212122222121111111111111111111111111111", "positions_angstrom": [[6.782, 2.084, 7.441], [9.485, 8.369, 10.548], [2.41, 1.189, 8.238], [6.141, 0.869, 5.201], [1.233, 6.266, 12.013], [6.708, 7.78, 6.47], [5.352, 7.408, 12.213], [-0.007, 2.042, 10.834], [10.185, 5.05, 9.72], [6.566, 8.394, 11.749], [2.806, 3.141, 12.399], [4.824, 8.987, 5.322], [7.979, 6.825, 6.888], [5.12, 2.085, 11.916], [4.591, 6.127, 9.942], [0.862, 5.849, 10.5], [10.348, 5.186, 8.123], [2.441, 0.434, 9.676], [8.438, 7.378, 9.791], [9.706, 1.882, 7.844], [1.42, 1.318, 10.55], [7.949, 8.23, 12.628], [8.79, 5.815, 10.144], [5.014, 4.557, 7.638], [5.27, 0.704, 11.055], [10.426, 5.354, 6.508], [1.465, 5.712, 6.056], [1.972, 3.835, 13.592], [2.077, 9.391, 9.31], [2.702, 5.34, 8.334], [10.268, 3.506, 10.177], [10.083, 3.88, 5.951], [10.373, 2.165, 12.424], [9.359, 0.531, 8.678], [7.016, 2.098, 5.828], [4.957, 0.007, 5.93], [5.346, 5.989, 5.38], [6.513, 0.741, 8.298], [1.21, 9.049, 7.962], [5.143, 7.518, 5.99], [9.977, 2.309, 6.297], [6.962, 7.869, 10.26], [9.99, 9.869, 12.802], [1.029, 4.991, 13.007], [9.336, 6.486, 6.012], [7.905, 10.429, 8.317], [3.803, 0.316, 10.52], [2.366, 6.455, 7.207], [0.948, 1.643, 5.962], [5.988, 9.931, 11.778], [6.14, 1.146, 9.785], [7.331, 5.355, 7.077], [0.192, 7.375, 12.592], [8.602, 1.874, 5.488], [3.985, 3.607, 9.974], [1.222, 7.476, 7.752], [6.362, 3.542, 5.428], [3.753, 7.246, 6.853], [2.174, 0.802, 6.642], [4.376, 6.282, 11.566], [5.979, 4.816, 6.358], [10.334, 9.829, 8.237], [5.356, 10.391, 7.527], [4.13, 4.898, 8.955], [1.809, 9.721, 6.614], [2.831, 6.645, 11.972], [4.203, 3.392, 11.594], [3.577, 0.885, 5.822], [9.397, 1.006, 10.216], [4.786, 4.806, 12.157], [9.544, 8.473, 12.181], [8.545, 7.534, 8.208], [7.792, 4.912, 22.764], [10.419, 1.088, 16.099], [2.54, 6.031, 23.061], [2.735, 0.603, 16.402], [9.528, 8.747, 20.607], [9.542, 0.779, 23.062], [2.572, 8.579, 20.089], [7.789, 7.438, 22.572], [6.109, 6.242, 20.853], [4.29, 3.447, 24.161], [4.282, 2.191, 22.578], [6.04, 7.404, 24.524], [2.539, 0.782, 23.062], [9.276, 8.092, 17.138], [6.042, 6.03, 23.056], [4.289, 8.696, 24.159], [2.542, 4.597, 24.591], [2.539, 3.27, 20.653], [1.24, 2.766, 14.569], [0.787, 7.437, 22.575], [0.908, 9.432, 20.646], [0.897, 1.994, 20.286], [4.5, 2.554, 20.432], [6.043, 4.595, 24.584], [0.788, 2.188, 22.58], [1.379, 2.877, 18.526], [6.002, -0.089, 19.287], [6.041, 0.78, 23.061], [9.541, 2.152, 24.532], [2.538, 7.404, 24.53], [6.04, 9.844, 24.587], [2.541, 9.846, 24.588], [4.29, -0.335, 22.769], [7.79, 2.188, 22.577], [4.347, 4.251, 19.051], [6.203, 5.118, 19.126], [8.092, 2.426, 20.336], [10.0, -0.382, 17.339], [7.8, 7.838, 20.538], [4.766, 6.926, 18.587], [0.269, 5.348, 19.046], [0.79, 8.693, 24.16], [7.791, 8.692, 24.158], [9.541, 9.842, 24.589], [9.391, 4.027, 16.2], [2.196, 0.625, 20.971], [7.519, 1.077, 19.082], [10.448, 0.909, 13.914], [6.269, 3.482, 20.406], [7.791, -0.337, 22.77], [2.375, 4.658, 19.212], [4.786, 7.854, 16.796], [9.539, 7.401, 24.527], [4.178, 7.521, 20.462], [10.06, 3.643, 20.729], [7.792, 3.446, 24.157], [5.804, 1.001, 21.013], [9.539, 4.595, 24.586], [4.638, 1.445, 18.778], [0.791, 3.444, 24.164], [0.466, 0.115, 19.034], [6.039, 2.155, 24.529], [5.049, 9.635, 17.63], [0.791, -0.339, 22.769], [0.792, 4.91, 22.771], [2.539, 2.155, 24.534], [9.542, 6.029, 23.058], [4.282, 7.44, 22.575], [9.614, 1.122, 20.981], [4.289, 4.914, 22.77], [7.485, 2.338, 16.255], [8.234, 4.562, 19.678], [8.312, 3.412, 17.08], [0.728, 3.01, 16.588], [3.036, 4.651, 14.568], [5.933, 8.797, 20.561], [1.679, -0.27, 14.33], [9.041, 2.734, 18.246], [4.382, 3.311, 16.201], [3.623, 4.604, 16.0], [6.803, 7.732, 16.562], [9.418, 6.173, 20.951], [2.398, 4.686, 16.985], [3.352, 8.755, 15.627], [8.375, 1.088, 14.256], [2.844, 5.991, 20.727], [2.23, 9.827, 15.688], [7.718, 6.747, 18.676], [4.457, 5.872, 16.146], [7.529, 0.937, 15.498], [4.627, 1.265, 16.691], [6.04, 0.698, 15.259], [8.108, -0.096, 16.454], [7.628, 9.083, 18.651], [9.675, 4.974, 20.022], [1.104, 9.201, 16.558], [7.142, 4.327, 17.454], [7.867, 7.918, 17.64]]}, "run_times": ["melt and quench of 2 cells with the learned potential PET-MAD, 64 runs (170 atoms): 2,141 to 4,055 s each on 4 vCPUs (AMD EPYC, Intel Xeon).", "r²SCAN relaxation, 128 runs (170 atoms): 120 to 1,456 s each on 16 vCPUs (AMD EPYC, Intel Xeon).", "HSE06 single point, 4 runs (170 atoms): 403 to 1,291 s each on 16 vCPUs (AMD EPYC, Intel Xeon)."]}